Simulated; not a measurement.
{"material": "amorphous B₀.₆Sc₀.₄O₁.₅ on GaN", "family": "amorphous insulators on GaN and silicon carbide", "design": {"channel": "GaN", "host": "B", "guest": "Sc", "share": 0.4, "nitrogen": 0}, "what": "one periodic stack of amorphous B₀.₆Sc₀.₄O₁.₅ and GaN(0001), with two interfaces", "formula": "Ga120Sc20B30H18N120O84", "method": "Quenched from the melt with the learned potential PET-MAD, and partly relaxed in r²SCAN with the channel's inner planes held. The barriers use this stack's line-up, HSE06 edges for the channel, and dielectric-dependent PBE0 edges for the vibrating glass. The channel is two mirrored halves, whose backs are capped with hydrogen and face each other across a gap.", "check_against_measurements": {"summary": "Barriers for holes were compared with 18 photoemission values from three groups, mostly of simple oxides on GaN. A change of insulator within one group's values was 0.63 eV off, against 1.03 eV for predicting no change, but among the metal oxides alone it was hardly better than predicting no change. Barriers for electrons failed the same check (1.6 eV off, no better than no change), and oxynitrides, the interface's own dipole and the other properties are unchecked.", "properties": {"barrier for holes": {"bar": "missed, with an error in a change of 0.63 eV, where 0.5 was allowed and predicting no change gives 1.03", "least_change_taken_as_resolved": "0.65 eV"}}, "failed": {"barrier for electrons": "an error in a change of 1.63 eV, against a bar of 0.50 and 1.60 for predicting no change"}}, "known_limit": "Against 12 measured cases on GaN and SiC, ten of this method's conduction edges were within about 0.8 eV, as often high as low. MgO's was about 3 eV too low, and that of an oxide of Al and Ti 1.5 eV too high. So a change in the barrier for electrons between insulators was no better than predicting none.", "caveats": ["By our own rule, a cell is partly crystallised if its cations' strongest Bragg peak is over half a perfect crystal's. Glassy ones have 0.15 to 0.4 of it, and some lie between.", "The hybrid's gaps of these glasses can miss those of real films by about 2 eV either way. Silica's is 9.9 eV against a measured 8.9 (Afanas'ev and Stesmans, 2000), and MgO's barriers on GaN are 2.3 eV for holes and 0.1 for electrons, against a measured 1.2 and 2.8 (Supardan and colleagues, 2019)."], "quench_ps": 13.8, "partly_crystallised": false, "strongest_bragg_peak_of_the_cations": 0.229, "barriers_ev": {"electrons": 3.248, "holes": 1.357}, "r2scan_gap_at_one_k_point_ev": 2.094, "largest_force_left_ev_angstrom": 0.131, "structure_from_learned_potential": {"lattice_angstrom": [[9.567, 5.524, 0.0], [-9.567, 5.524, 0.0], [0.0, 0.0, 47.718]], "sites_fractional": [["Ga", 0.0001, 0.4984, 0.589], ["Ga", 0.1633, 0.8328, 0.5875], ["Ga", 0.9951, 0.998, 0.588], ["Ga", 0.167, 0.3285, 0.5876], ["Ga", 0.3374, 0.6638, 0.5875], ["Ga", 0.3295, 0.1578, 0.5875], ["Ga", 0.5004, 0.4977, 0.587], ["Ga", 0.6652, 0.8313, 0.589], ["Ga", 0.5055, 0.0025, 0.5868], ["Ga", 0.6653, 0.3298, 0.5866], ["Ga", 0.8287, 0.6609, 0.5864], ["Ga", 0.8293, 0.1617, 0.5887], ["N", 0.1687, 0.6662, 0.5759], ["N", 0.3331, 0.9939, 0.574], ["N", 0.1658, 0.1629, 0.5746], ["N", 0.3339, 0.4962, 0.5741], ["N", 0.4988, 0.8316, 0.5747], ["N", 0.495, 0.3278, 0.5745], ["N", 0.6653, 0.6647, 0.5738], ["N", 0.8291, 0.9962, 0.5743], ["N", 0.6692, 0.1692, 0.5729], ["N", 0.8345, 0.4968, 0.5742], ["N", 0.9948, 0.8295, 0.5748], ["N", 0.9996, 0.3308, 0.5759], ["Ga", 0.1671, 0.6667, 0.5341], ["Ga", 0.3337, 0.9992, 0.5333], ["Ga", 0.1668, 0.1664, 0.5336], ["Ga", 0.3336, 0.4994, 0.5333], ["Ga", 0.5001, 0.8332, 0.5337], ["Ga", 0.4991, 0.3325, 0.5335], ["Ga", 0.6665, 0.667, 0.5333], ["Ga", 0.8324, 0.9994, 0.5338], ["Ga", 0.6674, 0.1673, 0.5329], ["Ga", 0.8337, 0.4993, 0.5334], ["Ga", 0.9992, 0.8331, 0.5335], ["Ga", 0.9994, 0.3328, 0.5343], ["N", 0.0, 0.5, 0.5201], ["N", 0.1667, 0.8333, 0.5201], ["N", 0.0, 0.0, 0.5201], ["N", 0.1667, 0.3333, 0.5201], ["N", 0.3333, 0.6667, 0.5201], ["N", 0.3333, 0.1667, 0.5201], ["N", 0.5, 0.5, 0.5201], ["N", 0.6667, 0.8333, 0.5201], ["N", 0.5, 0.0, 0.5201], ["N", 0.6667, 0.3333, 0.5201], ["N", 0.8333, 0.6667, 0.5201], ["N", 0.8333, 0.1667, 0.5201], ["Ga", 0.0, 0.5, 0.4791], ["Ga", 0.1667, 0.8333, 0.4791], ["Ga", 0.0, 0.0, 0.4791], ["Ga", 0.1667, 0.3333, 0.4791], ["Ga", 0.3333, 0.6667, 0.4791], ["Ga", 0.3333, 0.1667, 0.4791], ["Ga", 0.5, 0.5, 0.4791], ["Ga", 0.6667, 0.8333, 0.4791], ["Ga", 0.5, 0.0, 0.4791], ["Ga", 0.6667, 0.3333, 0.4791], ["Ga", 0.8333, 0.6667, 0.4791], ["Ga", 0.8333, 0.1667, 0.4791], ["N", 0.1667, 0.6667, 0.4657], ["N", 0.3333, 1.0, 0.4657], ["N", 0.1667, 0.1667, 0.4657], ["N", 0.3333, 0.5, 0.4657], ["N", 0.5, 0.8333, 0.4657], ["N", 0.5, 0.3333, 0.4657], ["N", 0.6667, 0.6667, 0.4657], ["N", 0.8333, 1.0, 0.4657], ["N", 0.6667, 0.1667, 0.4657], ["N", 0.8333, 0.5, 0.4657], ["N", 0.0, 0.8333, 0.4657], ["N", 1.0, 0.3333, 0.4657], ["Ga", 0.1667, 0.6667, 0.4247], ["Ga", 0.3333, 1.0, 0.4247], ["Ga", 0.1667, 0.1667, 0.4247], ["Ga", 0.3333, 0.5, 0.4247], ["Ga", 0.5, 0.8333, 0.4247], ["Ga", 0.5, 0.3333, 0.4247], ["Ga", 0.6667, 0.6667, 0.4247], ["Ga", 0.8333, 1.0, 0.4247], ["Ga", 0.6667, 0.1667, 0.4247], ["Ga", 0.8333, 0.5, 0.4247], ["Ga", 0.0, 0.8333, 0.4247], ["Ga", 1.0, 0.3333, 0.4247], ["N", 0.0, 0.5, 0.4113], ["N", 0.1667, 0.8333, 0.4113], ["N", 0.0, 0.0, 0.4113], ["N", 0.1667, 0.3333, 0.4113], ["N", 0.3333, 0.6667, 0.4113], ["N", 0.3333, 0.1667, 0.4113], ["N", 0.5, 0.5, 0.4113], ["N", 0.6667, 0.8333, 0.4113], ["N", 0.5, 0.0, 0.4113], ["N", 0.6667, 0.3333, 0.4113], ["N", 0.8333, 0.6667, 0.4113], ["N", 0.8333, 0.1667, 0.4113], ["Ga", 0.0, 0.5, 0.3703], ["Ga", 0.1667, 0.8333, 0.3703], ["Ga", 0.0, 0.0, 0.3703], ["Ga", 0.1667, 0.3333, 0.3703], ["Ga", 0.3333, 0.6667, 0.3703], ["Ga", 0.3333, 0.1667, 0.3703], ["Ga", 0.5, 0.5, 0.3703], ["Ga", 0.6667, 0.8333, 0.3703], ["Ga", 0.5, 0.0, 0.3703], ["Ga", 0.6667, 0.3333, 0.3703], ["Ga", 0.8333, 0.6667, 0.3703], ["Ga", 0.8333, 0.1667, 0.3703], ["N", 0.1667, 0.6667, 0.3569], ["N", 0.3333, 1.0, 0.3569], ["N", 0.1667, 0.1667, 0.3569], ["N", 0.3333, 0.5, 0.3569], ["N", 0.5, 0.8333, 0.3569], ["N", 0.5, 0.3333, 0.3569], ["N", 0.6667, 0.6667, 0.3569], ["N", 0.8333, 1.0, 0.3569], ["N", 0.6667, 0.1667, 0.3569], ["N", 0.8333, 0.5, 0.3569], ["N", 0.0, 0.8333, 0.3569], ["N", 1.0, 0.3333, 0.3569], ["H", 0.3333, 1.0, 0.3355], ["H", 0.1667, 0.1667, 0.3355], ["H", 0.3333, 0.5, 0.3355], ["H", 0.5, 0.8333, 0.3355], ["H", 0.6667, 0.6667, 0.3355], ["H", 0.6667, 0.1667, 0.3355], ["H", 0.8333, 0.5, 0.3355], ["H", 0.0, 0.8333, 0.3355], ["H", 1.0, 0.3333, 0.3355], ["Ga", 0.9964, 0.4976, 0.9973], ["Ga", 0.1688, 0.8325, 0.0005], ["Ga", 0.9997, 0.004, 0.0], ["Ga", 0.1778, 0.3364, 0.0006], ["Ga", 0.3309, 0.6637, 0.9987], ["Ga", 0.3329, 0.1651, 0.0017], ["Ga", 0.5014, 0.502, 0.0029], ["Ga", 0.6715, 0.8292, 0.9996], ["Ga", 0.5049, 0.0012, 0.0012], ["Ga", 0.6668, 0.334, 0.9997], ["Ga", 0.8285, 0.6628, 0.0016], ["Ga", 0.8404, 0.1664, 0.9995], ["N", 0.1616, 0.6633, 0.0127], ["N", 0.3375, 0.9992, 0.0145], ["N", 0.1678, 0.1652, 0.0146], ["N", 0.3359, 0.5037, 0.0149], ["N", 0.5027, 0.8327, 0.0116], ["N", 0.4992, 0.3312, 0.0139], ["N", 0.6658, 0.6655, 0.0158], ["N", 0.8326, 0.9991, 0.0139], ["N", 0.6724, 0.1673, 0.0124], ["N", 0.8335, 0.4983, 0.0137], ["N", 0.0008, 0.8348, 0.0117], ["N", 0.0069, 0.3362, 0.0118], ["Ga", 0.1655, 0.6654, 0.0538], ["Ga", 0.3339, 0.9998, 0.055], ["Ga", 0.1667, 0.1666, 0.0549], ["Ga", 0.3334, 0.5007, 0.0549], ["Ga", 0.5003, 0.8325, 0.0537], ["Ga", 0.5002, 0.333, 0.0547], ["Ga", 0.6665, 0.6669, 0.0555], ["Ga", 0.833, 0.9999, 0.0544], ["Ga", 0.6679, 0.167, 0.0541], ["Ga", 0.8339, 0.4997, 0.0543], ["Ga", 0.0003, 0.8339, 0.0539], ["Ga", 0.0014, 0.3346, 0.0535], ["N", 0.0, 0.5, 0.0678], ["N", 0.1667, 0.8333, 0.0678], ["N", 0.0, 0.0, 0.0678], ["N", 0.1667, 0.3333, 0.0678], ["N", 0.3333, 0.6667, 0.0678], ["N", 0.3333, 0.1667, 0.0678], ["N", 0.5, 0.5, 0.0678], ["N", 0.6667, 0.8333, 0.0678], ["N", 0.5, 0.0, 0.0678], ["N", 0.6667, 0.3333, 0.0678], ["N", 0.8333, 0.6667, 0.0678], ["N", 0.8333, 0.1667, 0.0678], ["Ga", 0.0, 0.5, 0.1089], ["Ga", 0.1667, 0.8333, 0.1089], ["Ga", 0.0, 0.0, 0.1089], ["Ga", 0.1667, 0.3333, 0.1089], ["Ga", 0.3333, 0.6667, 0.1089], ["Ga", 0.3333, 0.1667, 0.1089], ["Ga", 0.5, 0.5, 0.1089], ["Ga", 0.6667, 0.8333, 0.1089], ["Ga", 0.5, 0.0, 0.1089], ["Ga", 0.6667, 0.3333, 0.1089], ["Ga", 0.8333, 0.6667, 0.1089], ["Ga", 0.8333, 0.1667, 0.1089], ["N", 0.1667, 0.6667, 0.1223], ["N", 0.3333, 1.0, 0.1223], ["N", 0.1667, 0.1667, 0.1223], ["N", 0.3333, 0.5, 0.1223], ["N", 0.5, 0.8333, 0.1223], ["N", 0.5, 0.3333, 0.1223], ["N", 0.6667, 0.6667, 0.1223], ["N", 0.8333, 1.0, 0.1223], ["N", 0.6667, 0.1667, 0.1223], ["N", 0.8333, 0.5, 0.1223], ["N", 0.0, 0.8333, 0.1223], ["N", 1.0, 0.3333, 0.1223], ["Ga", 0.1667, 0.6667, 0.1633], ["Ga", 0.3333, 1.0, 0.1633], ["Ga", 0.1667, 0.1667, 0.1633], ["Ga", 0.3333, 0.5, 0.1633], ["Ga", 0.5, 0.8333, 0.1633], ["Ga", 0.5, 0.3333, 0.1633], ["Ga", 0.6667, 0.6667, 0.1633], ["Ga", 0.8333, 1.0, 0.1633], ["Ga", 0.6667, 0.1667, 0.1633], ["Ga", 0.8333, 0.5, 0.1633], ["Ga", 0.0, 0.8333, 0.1633], ["Ga", 1.0, 0.3333, 0.1633], ["N", 0.0, 0.5, 0.1767], ["N", 0.1667, 0.8333, 0.1767], ["N", 0.0, 0.0, 0.1767], ["N", 0.1667, 0.3333, 0.1767], ["N", 0.3333, 0.6667, 0.1767], ["N", 0.3333, 0.1667, 0.1767], ["N", 0.5, 0.5, 0.1767], ["N", 0.6667, 0.8333, 0.1767], ["N", 0.5, 0.0, 0.1767], ["N", 0.6667, 0.3333, 0.1767], ["N", 0.8333, 0.6667, 0.1767], ["N", 0.8333, 0.1667, 0.1767], ["Ga", 0.0, 0.5, 0.2177], ["Ga", 0.1667, 0.8333, 0.2177], ["Ga", 0.0, 0.0, 0.2177], ["Ga", 0.1667, 0.3333, 0.2177], ["Ga", 0.3333, 0.6667, 0.2177], ["Ga", 0.3333, 0.1667, 0.2177], ["Ga", 0.5, 0.5, 0.2177], ["Ga", 0.6667, 0.8333, 0.2177], ["Ga", 0.5, 0.0, 0.2177], ["Ga", 0.6667, 0.3333, 0.2177], ["Ga", 0.8333, 0.6667, 0.2177], ["Ga", 0.8333, 0.1667, 0.2177], ["N", 0.1667, 0.6667, 0.2311], ["N", 0.3333, 1.0, 0.2311], ["N", 0.1667, 0.1667, 0.2311], ["N", 0.3333, 0.5, 0.2311], ["N", 0.5, 0.8333, 0.2311], ["N", 0.5, 0.3333, 0.2311], ["N", 0.6667, 0.6667, 0.2311], ["N", 0.8333, 1.0, 0.2311], ["N", 0.6667, 0.1667, 0.2311], ["N", 0.8333, 0.5, 0.2311], ["N", 0.0, 0.8333, 0.2311], ["N", 1.0, 0.3333, 0.2311], ["H", 0.3333, 1.0, 0.2525], ["H", 0.1667, 0.1667, 0.2525], ["H", 0.3333, 0.5, 0.2525], ["H", 0.5, 0.8333, 0.2525], ["H", 0.6667, 0.6667, 0.2525], ["H", 0.6667, 0.1667, 0.2525], ["H", 0.8333, 0.5, 0.2525], ["H", 0.0, 0.8333, 0.2525], ["H", 1.0, 0.3333, 0.2525], ["Sc", 0.1251, 0.2946, 0.6758], ["O", 0.7806, 0.64, 0.9645], ["Sc", 0.3588, 0.6193, 0.7835], ["O", 0.9326, 0.2531, 0.6918], ["Sc", 0.3552, 0.0808, 0.8298], ["B", 0.6618, 0.4908, 0.6281], ["O", 0.6304, 0.8017, 0.626], ["O", 0.001, 0.0368, 0.6247], ["O", 0.8248, 0.139, 0.7752], ["O", 0.5467, 0.0442, 0.7545], ["O", 0.3702, 0.2878, 0.8248], ["O", 0.8234, 0.4467, 0.7775], ["O", 0.8571, 0.4249, 0.6918], ["Sc", 0.2814, 0.3535, 0.7446], ["O", 0.0911, 0.6668, 0.6688], ["O", 0.3432, 0.4095, 0.6791], ["B", 0.4558, 0.1824, 0.8926], ["O", 0.0456, 0.8507, 0.6954], ["O", 0.972, 0.1469, 0.813], ["B", 0.5511, 0.7461, 0.7167], ["O", 0.4688, 0.8093, 0.7716], ["B", 0.9638, 0.1399, 0.9489], ["O", 0.0993, 0.25, 0.7714], ["B", 0.2228, 0.7587, 0.8081], ["O", 0.6162, 0.7554, 0.6893], ["Sc", 0.0113, 0.5354, 0.7547], ["O", 0.3249, 0.1124, 0.6254], ["O", 0.9274, 0.9804, 0.7256], ["Sc", 0.6156, 0.4423, 0.9341], ["O", 0.4606, 0.5242, 0.7653], ["O", 0.229, 0.8659, 0.9624], ["O", 0.7203, 0.6909, 0.9223], ["Sc", 0.8552, 0.8418, 0.8966], ["O", 0.3032, 0.6411, 0.9619], ["O", 0.8233, 0.6949, 0.8661], ["O", 0.7082, 0.1162, 0.877], ["O", 0.8098, 0.4832, 0.9223], ["O", 0.6503, 0.0528, 0.9245], ["O", 0.5618, 0.2631, 0.9105], ["O", 0.3152, 0.9717, 0.6621], ["O", 0.6355, 0.6932, 0.7344], ["O", 0.502, 0.3209, 0.6758], ["O", 0.3474, 0.502, 0.8186], ["B", 0.5113, 0.9782, 0.9319], ["B", 0.7947, 0.5716, 0.8606], ["O", 0.2406, 0.3289, 0.9646], ["O", 0.4127, 0.3253, 0.7197], ["B", 0.4205, 0.3546, 0.6911], ["O", 0.7579, 0.9455, 0.8961], ["O", 0.7932, 0.6128, 0.6258], ["B", 0.7344, 0.7203, 0.9505], ["O", 0.0089, 0.0556, 0.9627], ["Sc", 0.6791, 0.2049, 0.7834], ["B", 0.9347, 0.5533, 0.937], ["Sc", 0.5302, 0.6638, 0.6519], ["O", 0.3785, 0.3576, 0.9256], ["B", 0.2242, 0.0873, 0.7784], ["Sc", 0.1899, 0.1582, 0.9316], ["O", 0.4807, 0.165, 0.8656], ["B", 0.677, 0.1102, 0.6387], ["O", 0.2249, 0.5189, 0.7503], ["B", 0.594, 0.5901, 0.7543], ["O", 0.5948, 0.3129, 0.762], ["O", 0.5572, 0.153, 0.8165], ["O", 0.9197, 0.5965, 0.7282], ["O", 0.1337, 0.2478, 0.7164], ["B", 0.0817, 0.5661, 0.6516], ["B", 0.2309, 0.4905, 0.6362], ["Sc", 0.215, 0.833, 0.6966], ["B", 0.3613, 0.3954, 0.8221], ["O", 0.5456, 0.5085, 0.6268], ["O", 0.9341, 0.3501, 0.9039], ["B", 0.0626, 0.4392, 0.9039], ["O", 0.1854, 0.3602, 0.6265], ["O", 0.8108, 0.6127, 0.6867], ["Sc", 0.6834, 0.2323, 0.8497], ["B", 0.2575, 0.9804, 0.6378], ["O", 0.5465, 0.0465, 0.6238], ["B", 0.7072, 0.0327, 0.8971], ["O", 0.2984, 0.0116, 0.7165], ["O", 0.079, 0.0949, 0.671], ["O", 0.408, 0.8818, 0.9172], ["O", 0.6951, 0.5626, 0.7642], ["O", 0.0305, 0.1894, 0.9245], ["Sc", 0.9517, 0.7281, 0.656], ["B", 0.5325, 0.9119, 0.7512], ["Sc", 0.5044, 0.1747, 0.6546], ["O", 0.1559, 0.4969, 0.6596], ["Sc", 0.4256, 0.141, 0.7446], ["O", 0.2369, 0.1447, 0.7524], ["O", 0.1715, 0.6524, 0.7917], ["B", 0.0666, 0.1589, 0.7934], ["O", 0.0137, 0.5394, 0.6269], ["O", 0.8828, 0.8685, 0.661], ["O", 0.8692, 0.1754, 0.9605], ["O", 0.6505, 0.3202, 0.9619], ["O", 0.4935, 0.4935, 0.964], ["O", 0.4754, 0.0211, 0.9589], ["Sc", 0.9447, 0.1685, 0.7373], ["B", 0.8732, 0.1754, 0.8026], ["Sc", 0.7722, 0.2841, 0.9337], ["O", 0.2075, 0.6896, 0.7257], ["O", 0.4008, 0.6468, 0.7161], ["O", 0.044, 0.6714, 0.9286], ["O", 0.2808, 0.8577, 0.8248], ["O", 0.1253, 0.0755, 0.7971], ["O", 0.1423, 0.8649, 0.6259], ["B", 0.3677, 0.4025, 0.9512], ["O", 0.8015, 0.1487, 0.6262], ["B", 0.9031, 0.3439, 0.7047], ["O", 0.8184, 0.2388, 0.818], ["Sc", 0.8184, 0.7999, 0.704], ["Sc", 0.128, 0.049, 0.7117], ["B", 0.8613, 0.5433, 0.703], ["Sc", 0.2399, 0.7056, 0.9314], ["B", 0.2833, 0.6257, 0.7296], ["O", 0.3127, 0.1114, 0.9017], ["O", 0.1962, 0.0066, 0.8578], ["O", 0.6595, 0.146, 0.6647], ["O", 0.6473, 0.3606, 0.6252], ["B", 0.9836, 0.9995, 0.6518], ["O", 0.9279, 0.3536, 0.7337], ["O", 0.3226, 0.0549, 0.7847], ["B", 0.3342, 0.9993, 0.96], ["O", 0.7063, 0.815, 0.9626], ["O", 0.1881, 0.5367, 0.9039], ["O", 0.3146, 0.1118, 0.9628], ["B", 0.7055, 0.4447, 0.7676], ["O", 0.0719, 0.9774, 0.9019], ["O", 0.7619, 0.4489, 0.854], ["O", 0.9431, 0.4696, 0.9592], ["O", 0.5808, 0.8823, 0.7271], ["B", 0.1889, 0.0228, 0.8849], ["O", 0.3391, 0.6156, 0.6268]]}, "structure_after_r2scan": {"lattice_angstrom": [[9.567, 5.524, 0.0], [-9.567, 5.524, 0.0], [0.0, 0.0, 47.718]], "sites_fractional": [["Ga", 0.0007, 0.5019, 0.589], ["Ga", 0.1635, 0.8356, 0.5877], ["Ga", 0.9961, 0.0016, 0.588], ["Ga", 0.1662, 0.3318, 0.5883], ["Ga", 0.338, 0.6674, 0.5872], ["Ga", 0.3306, 0.1614, 0.5872], ["Ga", 0.5008, 0.4999, 0.5873], ["Ga", 0.6645, 0.8315, 0.5896], ["Ga", 0.5058, 0.005, 0.5871], ["Ga", 0.6662, 0.3326, 0.5868], ["Ga", 0.8293, 0.6634, 0.5866], ["Ga", 0.8293, 0.1632, 0.5891], ["N", 0.1692, 0.6692, 0.5756], ["N", 0.3335, 0.9965, 0.574], ["N", 0.1667, 0.1671, 0.5746], ["N", 0.3343, 0.4984, 0.5744], ["N", 0.4998, 0.8347, 0.5747], ["N", 0.4964, 0.3306, 0.5744], ["N", 0.6656, 0.6659, 0.5738], ["N", 0.8288, 0.9977, 0.5746], ["N", 0.6697, 0.1716, 0.5731], ["N", 0.835, 0.4996, 0.5742], ["N", 0.9951, 0.8324, 0.5749], ["N", 0.9989, 0.3331, 0.576], ["Ga", 0.1672, 0.6672, 0.534], ["Ga", 0.3338, 0.9994, 0.5334], ["Ga", 0.1669, 0.1671, 0.5337], ["Ga", 0.3336, 0.4994, 0.5335], ["Ga", 0.5005, 0.8338, 0.5338], ["Ga", 0.4993, 0.3329, 0.5335], ["Ga", 0.6666, 0.6673, 0.5334], ["Ga", 0.8321, 0.9995, 0.534], ["Ga", 0.6676, 0.1676, 0.5331], ["Ga", 0.8338, 0.4997, 0.5335], ["Ga", 0.999, 0.8334, 0.5336], ["Ga", 0.9992, 0.3329, 0.5344], ["N", 0.0, 0.5, 0.5201], ["N", 0.1667, 0.8333, 0.5201], ["N", 0.0, 0.0, 0.5201], ["N", 0.1667, 0.3333, 0.5201], ["N", 0.3333, 0.6667, 0.5201], ["N", 0.3333, 0.1667, 0.5201], ["N", 0.5, 0.5, 0.5201], ["N", 0.6667, 0.8333, 0.5201], ["N", 0.5, 0.0, 0.5201], ["N", 0.6667, 0.3333, 0.5201], ["N", 0.8333, 0.6667, 0.5201], ["N", 0.8333, 0.1667, 0.5201], ["Ga", 0.0, 0.5, 0.4791], ["Ga", 0.1667, 0.8333, 0.4791], ["Ga", 0.0, 0.0, 0.4791], ["Ga", 0.1667, 0.3333, 0.4791], ["Ga", 0.3333, 0.6667, 0.4791], ["Ga", 0.3333, 0.1667, 0.4791], ["Ga", 0.5, 0.5, 0.4791], ["Ga", 0.6667, 0.8333, 0.4791], ["Ga", 0.5, 0.0, 0.4791], ["Ga", 0.6667, 0.3333, 0.4791], ["Ga", 0.8333, 0.6667, 0.4791], ["Ga", 0.8333, 0.1667, 0.4791], ["N", 0.1667, 0.6667, 0.4657], ["N", 0.3333, 1.0, 0.4657], ["N", 0.1667, 0.1667, 0.4657], ["N", 0.3333, 0.5, 0.4657], ["N", 0.5, 0.8333, 0.4657], ["N", 0.5, 0.3333, 0.4657], ["N", 0.6667, 0.6667, 0.4657], ["N", 0.8333, 1.0, 0.4657], ["N", 0.6667, 0.1667, 0.4657], ["N", 0.8333, 0.5, 0.4657], ["N", 0.0, 0.8333, 0.4657], ["N", 1.0, 0.3333, 0.4657], ["Ga", 0.1667, 0.6667, 0.4247], ["Ga", 0.3333, 1.0, 0.4247], ["Ga", 0.1667, 0.1667, 0.4247], ["Ga", 0.3333, 0.5, 0.4247], ["Ga", 0.5, 0.8333, 0.4247], ["Ga", 0.5, 0.3333, 0.4247], ["Ga", 0.6667, 0.6667, 0.4247], ["Ga", 0.8333, 1.0, 0.4247], ["Ga", 0.6667, 0.1667, 0.4247], ["Ga", 0.8333, 0.5, 0.4247], ["Ga", 0.0, 0.8333, 0.4247], ["Ga", 1.0, 0.3333, 0.4247], ["N", 0.0, 0.5, 0.4113], ["N", 0.1667, 0.8333, 0.4113], ["N", 0.0, 0.0, 0.4113], ["N", 0.1667, 0.3333, 0.4113], ["N", 0.3333, 0.6667, 0.4113], ["N", 0.3333, 0.1667, 0.4113], ["N", 0.5, 0.5, 0.4113], ["N", 0.6667, 0.8333, 0.4113], ["N", 0.5, 0.0, 0.4113], ["N", 0.6667, 0.3333, 0.4113], ["N", 0.8333, 0.6667, 0.4113], ["N", 0.8333, 0.1667, 0.4113], ["Ga", 0.0, 0.5, 0.3703], ["Ga", 0.1667, 0.8333, 0.3703], ["Ga", 0.0, 0.0, 0.3703], ["Ga", 0.1667, 0.3333, 0.3703], ["Ga", 0.3333, 0.6667, 0.3703], ["Ga", 0.3333, 0.1667, 0.3703], ["Ga", 0.5, 0.5, 0.3703], ["Ga", 0.6667, 0.8333, 0.3703], ["Ga", 0.5, 0.0, 0.3703], ["Ga", 0.6667, 0.3333, 0.3703], ["Ga", 0.8333, 0.6667, 0.3703], ["Ga", 0.8333, 0.1667, 0.3703], ["N", 0.1667, 0.6667, 0.3569], ["N", 0.3333, 1.0, 0.3569], ["N", 0.1667, 0.1667, 0.3569], ["N", 0.3333, 0.5, 0.3569], ["N", 0.5, 0.8333, 0.3569], ["N", 0.5, 0.3333, 0.3569], ["N", 0.6667, 0.6667, 0.3569], ["N", 0.8333, 1.0, 0.3569], ["N", 0.6667, 0.1667, 0.3569], ["N", 0.8333, 0.5, 0.3569], ["N", 0.0, 0.8333, 0.3569], ["N", 1.0, 0.3333, 0.3569], ["H", 0.3333, 1.0, 0.3355], ["H", 0.1667, 0.1667, 0.3355], ["H", 0.3333, 0.5, 0.3355], ["H", 0.5, 0.8333, 0.3355], ["H", 0.6667, 0.6667, 0.3355], ["H", 0.6667, 0.1667, 0.3355], ["H", 0.8333, 0.5, 0.3355], ["H", 0.0, 0.8333, 0.3355], ["H", 1.0, 0.3333, 0.3355], ["Ga", 0.9973, 0.4994, 0.9969], ["Ga", 0.1671, 0.8335, 0.0003], ["Ga", 0.9988, 0.0071, 0.9991], ["Ga", 0.1795, 0.3392, 0.0008], ["Ga", 0.3285, 0.6635, 0.9985], ["Ga", 0.3331, 0.1661, 0.0012], ["Ga", 0.5016, 0.5042, 0.0031], ["Ga", 0.6715, 0.8311, 0.9997], ["Ga", 0.5027, 0.0016, 0.0002], ["Ga", 0.6662, 0.3373, 0.9999], ["Ga", 0.8289, 0.6645, 0.0014], ["Ga", 0.8378, 0.1679, 0.9997], ["N", 0.1612, 0.6654, 0.0128], ["N", 0.3376, 0.0009, 0.0143], ["N", 0.1673, 0.1659, 0.0141], ["N", 0.3364, 0.5052, 0.0153], ["N", 0.5018, 0.8338, 0.0111], ["N", 0.4977, 0.3328, 0.014], ["N", 0.6665, 0.6678, 0.0158], ["N", 0.8331, 0.0016, 0.0138], ["N", 0.67, 0.1683, 0.0121], ["N", 0.8342, 0.5005, 0.0137], ["N", 0.9998, 0.8378, 0.0115], ["N", 0.0068, 0.3366, 0.0116], ["Ga", 0.1653, 0.6656, 0.0537], ["Ga", 0.3341, 0.0001, 0.0548], ["Ga", 0.1666, 0.1664, 0.0546], ["Ga", 0.3335, 0.5009, 0.0551], ["Ga", 0.5, 0.8327, 0.0534], ["Ga", 0.4997, 0.333, 0.0547], ["Ga", 0.6667, 0.667, 0.0555], ["Ga", 0.8334, 0.0002, 0.0543], ["Ga", 0.6673, 0.1669, 0.0539], ["Ga", 0.8341, 0.5002, 0.0542], ["Ga", 0.0002, 0.8345, 0.0536], ["Ga", 0.0015, 0.3348, 0.0534], ["N", 0.0, 0.5, 0.0678], ["N", 0.1667, 0.8333, 0.0678], ["N", 0.0, 0.0, 0.0678], ["N", 0.1667, 0.3333, 0.0678], ["N", 0.3333, 0.6667, 0.0678], ["N", 0.3333, 0.1667, 0.0678], ["N", 0.5, 0.5, 0.0678], ["N", 0.6667, 0.8333, 0.0678], ["N", 0.5, 0.0, 0.0678], ["N", 0.6667, 0.3333, 0.0678], ["N", 0.8333, 0.6667, 0.0678], ["N", 0.8333, 0.1667, 0.0678], ["Ga", 0.0, 0.5, 0.1089], ["Ga", 0.1667, 0.8333, 0.1089], ["Ga", 0.0, 0.0, 0.1089], ["Ga", 0.1667, 0.3333, 0.1089], ["Ga", 0.3333, 0.6667, 0.1089], ["Ga", 0.3333, 0.1667, 0.1089], ["Ga", 0.5, 0.5, 0.1089], ["Ga", 0.6667, 0.8333, 0.1089], ["Ga", 0.5, 0.0, 0.1089], ["Ga", 0.6667, 0.3333, 0.1089], ["Ga", 0.8333, 0.6667, 0.1089], ["Ga", 0.8333, 0.1667, 0.1089], ["N", 0.1667, 0.6667, 0.1223], ["N", 0.3333, 1.0, 0.1223], ["N", 0.1667, 0.1667, 0.1223], ["N", 0.3333, 0.5, 0.1223], ["N", 0.5, 0.8333, 0.1223], ["N", 0.5, 0.3333, 0.1223], ["N", 0.6667, 0.6667, 0.1223], ["N", 0.8333, 1.0, 0.1223], ["N", 0.6667, 0.1667, 0.1223], ["N", 0.8333, 0.5, 0.1223], ["N", 0.0, 0.8333, 0.1223], ["N", 1.0, 0.3333, 0.1223], ["Ga", 0.1667, 0.6667, 0.1633], ["Ga", 0.3333, 1.0, 0.1633], ["Ga", 0.1667, 0.1667, 0.1633], ["Ga", 0.3333, 0.5, 0.1633], ["Ga", 0.5, 0.8333, 0.1633], ["Ga", 0.5, 0.3333, 0.1633], ["Ga", 0.6667, 0.6667, 0.1633], ["Ga", 0.8333, 1.0, 0.1633], ["Ga", 0.6667, 0.1667, 0.1633], ["Ga", 0.8333, 0.5, 0.1633], ["Ga", 0.0, 0.8333, 0.1633], ["Ga", 1.0, 0.3333, 0.1633], ["N", 0.0, 0.5, 0.1767], ["N", 0.1667, 0.8333, 0.1767], ["N", 0.0, 0.0, 0.1767], ["N", 0.1667, 0.3333, 0.1767], ["N", 0.3333, 0.6667, 0.1767], ["N", 0.3333, 0.1667, 0.1767], ["N", 0.5, 0.5, 0.1767], ["N", 0.6667, 0.8333, 0.1767], ["N", 0.5, 0.0, 0.1767], ["N", 0.6667, 0.3333, 0.1767], ["N", 0.8333, 0.6667, 0.1767], ["N", 0.8333, 0.1667, 0.1767], ["Ga", 0.0, 0.5, 0.2177], ["Ga", 0.1667, 0.8333, 0.2177], ["Ga", 0.0, 0.0, 0.2177], ["Ga", 0.1667, 0.3333, 0.2177], ["Ga", 0.3333, 0.6667, 0.2177], ["Ga", 0.3333, 0.1667, 0.2177], ["Ga", 0.5, 0.5, 0.2177], ["Ga", 0.6667, 0.8333, 0.2177], ["Ga", 0.5, 0.0, 0.2177], ["Ga", 0.6667, 0.3333, 0.2177], ["Ga", 0.8333, 0.6667, 0.2177], ["Ga", 0.8333, 0.1667, 0.2177], ["N", 0.1667, 0.6667, 0.2311], ["N", 0.3333, 1.0, 0.2311], ["N", 0.1667, 0.1667, 0.2311], ["N", 0.3333, 0.5, 0.2311], ["N", 0.5, 0.8333, 0.2311], ["N", 0.5, 0.3333, 0.2311], ["N", 0.6667, 0.6667, 0.2311], ["N", 0.8333, 1.0, 0.2311], ["N", 0.6667, 0.1667, 0.2311], ["N", 0.8333, 0.5, 0.2311], ["N", 0.0, 0.8333, 0.2311], ["N", 1.0, 0.3333, 0.2311], ["H", 0.3333, 1.0, 0.2525], ["H", 0.1667, 0.1667, 0.2525], ["H", 0.3333, 0.5, 0.2525], ["H", 0.5, 0.8333, 0.2525], ["H", 0.6667, 0.6667, 0.2525], ["H", 0.6667, 0.1667, 0.2525], ["H", 0.8333, 0.5, 0.2525], ["H", 0.0, 0.8333, 0.2525], ["H", 1.0, 0.3333, 0.2525], ["Sc", 0.124, 0.319, 0.6758], ["O", 0.7819, 0.6451, 0.9643], ["Sc", 0.363, 0.6486, 0.784], ["O", 0.935, 0.2824, 0.6911], ["Sc", 0.3579, 0.1116, 0.829], ["B", 0.6635, 0.4967, 0.6282], ["O", 0.6267, 0.7979, 0.6262], ["O", 0.0104, 0.0536, 0.6241], ["O", 0.8259, 0.1616, 0.7736], ["O", 0.5499, 0.0692, 0.7532], ["O", 0.3748, 0.3188, 0.8246], ["O", 0.826, 0.4715, 0.7768], ["O", 0.8492, 0.4465, 0.6927], ["Sc", 0.2881, 0.3831, 0.7443], ["O", 0.0831, 0.6815, 0.6687], ["O", 0.3554, 0.4425, 0.6761], ["B", 0.4603, 0.1964, 0.8925], ["O", 0.0463, 0.8756, 0.6945], ["O", 0.9686, 0.1585, 0.8112], ["B", 0.549, 0.7662, 0.7163], ["O", 0.4739, 0.8364, 0.771], ["B", 0.9595, 0.1488, 0.9494], ["O", 0.1021, 0.2736, 0.7708], ["B", 0.2246, 0.7905, 0.8076], ["O", 0.6122, 0.771, 0.6889], ["Sc", 0.0157, 0.5642, 0.7549], ["O", 0.3272, 0.1213, 0.6251], ["O", 0.9305, 0.0088, 0.7248], ["Sc", 0.6245, 0.4565, 0.9348], ["O", 0.465, 0.5523, 0.7658], ["O", 0.2185, 0.8669, 0.9629], ["O", 0.7273, 0.7023, 0.9222], ["Sc", 0.8627, 0.8539, 0.8963], ["O", 0.2885, 0.6183, 0.9628], ["O", 0.8398, 0.7036, 0.8679], ["O", 0.674, 0.0843, 0.872], ["O", 0.8113, 0.484, 0.9225], ["O", 0.6322, 0.0422, 0.9212], ["O", 0.5676, 0.2697, 0.9107], ["O", 0.3156, 0.9799, 0.6618], ["O", 0.6379, 0.7218, 0.7347], ["O", 0.4924, 0.3274, 0.6748], ["O", 0.35, 0.5322, 0.8192], ["B", 0.4972, 0.9557, 0.9306], ["B", 0.8069, 0.5783, 0.8627], ["O", 0.2481, 0.33, 0.9652], ["O", 0.4188, 0.3615, 0.7182], ["B", 0.4236, 0.3798, 0.6894], ["O", 0.7675, 0.9582, 0.8959], ["O", 0.7947, 0.62, 0.6261], ["B", 0.7394, 0.729, 0.9505], ["O", 0.0108, 0.0673, 0.9611], ["Sc", 0.6816, 0.23, 0.783], ["B", 0.9382, 0.5454, 0.9367], ["Sc", 0.5217, 0.6627, 0.653], ["O", 0.3851, 0.3673, 0.9259], ["B", 0.2339, 0.1172, 0.7772], ["Sc", 0.2039, 0.1704, 0.9326], ["O", 0.4827, 0.1878, 0.8651], ["B", 0.6758, 0.1154, 0.6392], ["O", 0.2262, 0.5441, 0.7514], ["B", 0.5973, 0.6171, 0.7542], ["O", 0.5979, 0.3376, 0.7609], ["O", 0.5594, 0.1793, 0.8159], ["O", 0.9264, 0.6263, 0.7278], ["O", 0.1406, 0.2779, 0.7157], ["B", 0.0808, 0.5837, 0.6515], ["B", 0.2276, 0.5059, 0.6361], ["Sc", 0.2124, 0.8529, 0.6967], ["B", 0.3638, 0.4255, 0.8225], ["O", 0.5459, 0.5114, 0.6267], ["O", 0.8967, 0.3022, 0.9064], ["B", 0.0297, 0.3401, 0.9128], ["O", 0.1756, 0.374, 0.6267], ["O", 0.8078, 0.6375, 0.6873], ["Sc", 0.6828, 0.2369, 0.8497], ["B", 0.2583, 0.9894, 0.6375], ["O", 0.5455, 0.0522, 0.6241], ["B", 0.6937, 0.0253, 0.8944], ["O", 0.2986, 0.0354, 0.7154], ["O", 0.0776, 0.1196, 0.6706], ["O", 0.3986, 0.8442, 0.9184], ["O", 0.6982, 0.587, 0.7629], ["O", 0.0393, 0.2229, 0.9263], ["Sc", 0.9488, 0.7501, 0.6563], ["B", 0.5336, 0.936, 0.7501], ["Sc", 0.5044, 0.1839, 0.6544], ["O", 0.1598, 0.52, 0.66], ["Sc", 0.4312, 0.1654, 0.7432], ["O", 0.2446, 0.1741, 0.7511], ["O", 0.1753, 0.6843, 0.7913], ["B", 0.0701, 0.1808, 0.7925], ["O", 0.017, 0.5513, 0.6264], ["O", 0.8819, 0.8921, 0.6607], ["O", 0.856, 0.1686, 0.9605], ["O", 0.6409, 0.3267, 0.9626], ["O", 0.4974, 0.5058, 0.9643], ["O", 0.4663, 0.0111, 0.957], ["Sc", 0.9491, 0.1968, 0.737], ["B", 0.8724, 0.1918, 0.8012], ["Sc", 0.7459, 0.2721, 0.9323], ["O", 0.2105, 0.7128, 0.7255], ["O", 0.3996, 0.6625, 0.7167], ["O", 0.0525, 0.6582, 0.9277], ["O", 0.2812, 0.8889, 0.8244], ["O", 0.1368, 0.1047, 0.7965], ["O", 0.1424, 0.8753, 0.6256], ["B", 0.3737, 0.4117, 0.9516], ["O", 0.7998, 0.1507, 0.6266], ["B", 0.9042, 0.3714, 0.7047], ["O", 0.8185, 0.2541, 0.8171], ["Sc", 0.8159, 0.8263, 0.7038], ["Sc", 0.1302, 0.074, 0.7109], ["B", 0.8601, 0.5688, 0.7035], ["Sc", 0.2285, 0.6522, 0.9275], ["B", 0.2841, 0.6472, 0.7301], ["O", 0.3184, 0.1231, 0.9021], ["O", 0.198, 0.0368, 0.8577], ["O", 0.6586, 0.1535, 0.665], ["O", 0.651, 0.3669, 0.6252], ["B", 0.9854, 0.0216, 0.6514], ["O", 0.9358, 0.3836, 0.7333], ["O", 0.3317, 0.0838, 0.7832], ["B", 0.3275, 0.9943, 0.9591], ["O", 0.7124, 0.8234, 0.9629], ["O", 0.1476, 0.4612, 0.9098], ["O", 0.3157, 0.1135, 0.9621], ["B", 0.7081, 0.4693, 0.7666], ["O", 0.0779, 0.0025, 0.9026], ["O", 0.77, 0.455, 0.8561], ["O", 0.939, 0.4638, 0.9599], ["O", 0.5747, 0.9026, 0.7255], ["B", 0.1936, 0.046, 0.8849], ["O", 0.3385, 0.6268, 0.6264]]}, "definitions": "The barrier for holes is the channel's valence edge less the insulator's, and that for electrons is the insulator's conduction edge less the channel's. By our own rule, the glass's valence edge passes over one filled level for every 20 anions, which in oxides usually puts it 0.2 to 0.7 eV under the highest, and with nitrogen can put it further. Its conduction edge passes over up to as many empty levels that are spread over fewer than ten atoms.", "run_times": ["r²SCAN and HSE06 on the channel's crystal (4 atoms): 11 s on 16 vCPUs (Intel Xeon).", "melt, quench and vibrations of the glass with PET-MAD, 6 runs (120 atoms): 2,357 to 3,299 s each on 4 vCPUs (AMD EPYC).", "r²SCAN relaxation of the glass in the DFT code, 6 runs (120 atoms): 150 to 556 s each on 16 vCPUs (AMD EPYC).", "levels of the glass in the DFT code, once with HSE06 and twice with dielectric-dependent PBE0, 6 runs (120 atoms): 279 to 596 s each on 16 vCPUs (AMD EPYC, Intel Xeon).", "melt and quench of the insulator on the channel with PET-MAD, 10 runs (302 atoms): 1,391 to 3,081 s each on 16 vCPUs (AMD EPYC, Intel Xeon).", "r²SCAN relaxation of the stack in the DFT code, 10 runs (392 atoms): 294 to 1,045 s each on 16 vCPUs (AMD EPYC, Intel Xeon)."]}